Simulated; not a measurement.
{"formula": "YCo5", "space_group": "P6/mmm", "property": "phonon spectrum", "method": {"name": "harmonic phonons by finite displacements in r²SCAN", "program": "The DFT code for the forces and phonopy 4.13 for the interpolation, with our own scripts for the force constants and sums", "known_error": "Our tests against measurement had no spectrum whose electrons changed their state."}, "notes": ["Wavevectors q are in the reciprocal axes of the conventional cell.", "The remaining notes are on the crystal's structure and ground state.", "A real form can lie above another if it is made at high pressure or temperature. DFT can also misrank two forms, as r²SCAN puts rutile above anatase, and hcp Co above bcc.", "r²SCAN puts the magnetic metals Cr, Fe and Co too low in energy beside many of their compounds, so one that has been made can seem unstable, most of all where that element is among its competing phases.", "r²SCAN can give a metal moments that are too large, or that the real one lacks, and can choose the wrong order."], "caution": "Some of these results are doubtful; see the notes after them.", "structure": {"cell": {"a": 4.95, "c": 3.893}, "sites": [["Y", "1a", 0, 0, 0], ["Co", "2c", "1/3", "2/3", 0], ["Co", "3g", 0.5, 0, 0.5]], "relaxed_in": "r²SCAN", "starting_structure": "a measured one from the Crystallography Open Database"}, "values": {"has_imaginary_modes": null, "highest_frequency_cm-1": null, "mean_frequency_cm-1": null, "zero_point_energy_meV_per_atom": null, "vibrational_entropy_J_per_K_mol_atoms": null, "isochoric_heat_capacity_J_per_K_mol_atoms": null}, "ground_state": {"method": "r²SCAN", "program": "dft", "energy_above_hull_meV_per_atom": 24, "magnetic_order": "ferromagnetic"}, "notes_on_the_results": {"notes": ["Those differ slightly, which adds to the error of any difference between the runs, and can by itself fail a check.", "The spectrum isn't settled, since shifts of the atoms by about 0.003 Å changed the energy or the moments by more than harmonic forces allow.", "So the following numbers, which the forces give all the same, don't count as values. They may be far off, and show neither that the crystal is stable nor that it would distort. They were found by frozen waves at 12 distinct wavevectors, interpolated by phonopy from a superlattice that is at least 15 Å across. The lowest mode is 635i cm⁻¹ at q = (1/4, 1/4, 1/2).", "At Γ the optical modes are at 330i (×2), 110, 160 (×2), 173, 174 (×2), 194, 199 (×2), 235 (×2), 281 and 294 cm⁻¹. The whole spectrum's top is 478 cm⁻¹.", "On the zone's boundary, where a wave doubles the cell, the lowest mode at each point is 539i cm⁻¹ at L, 460i cm⁻¹ at M and 184i cm⁻¹ at A.", "With every imaginary mode, which is 17.4% of all, taken as a real one of the same size, the sums over the zone give a mean frequency of 190 cm⁻¹, a zero-point energy of 35.3 meV per atom, and at 298 K an entropy of 31.9 and a heat capacity of 23.0 J/(K·mol of atoms).", "The remaining notes are on the crystal's structure and ground state.", "The search of magnetic orders also led to another form, with space group Cmmm and 13.86 Å³ per atom, which is 11 meV per atom lower.", "Another structure of this formula, one built by analogy with a form of LaCo₅, in space group Imma, lies 12 meV per atom below the crystal."]}, "run_times": {"this_property": ["r²SCAN single point (6 atoms, 2,304 k-points, spin-polarised): 2.6 min on 4 vCPUs (Intel Xeon).", "r²SCAN single point, 15 runs (spin-polarised): from 1.9 min (6 atoms, 2,304 k-points) to 14 min (12 atoms, 1,152 k-points) on 16 vCPUs, summing to 73 min.", "r²SCAN single point, 28 runs (24 atoms, 576 k-points, spin-polarised): 7.0 to 26 min each on 32 vCPUs, summing to 7.0 h.", "phonopy, phonon spectrum and thermal properties from given force constants (6 atoms): 2 s on 4 vCPUs (Intel Xeon).", "Together these used 245 vCPU-hours."]}}